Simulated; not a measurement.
{"conductor": "CoSi (B20)", "space_group": "P2_13 (198)", "shape": "a free-standing (111) film whose faces are the two unlike sides of one cut, with the upper ending in Co that, as cut, lies 0.71 Å above the next layer, of Si", "atoms_in_the_bare_cut's_repeat": "Co12Si12", "cover_on_the_upper_face": "O", "nominal_thickness_nm_at_r²SCAN's_lattice": 0.76, "series": ["The (111) films of CoSi (B20) whose faces are the two unlike sides of one cut, with the upper ending in Co that, as cut, lies 0.71 Å above the next layer, of Si, with O on the upper face", "Covers on the 0.76 nm (111) film of CoSi (B20) whose faces are the two unlike sides of one cut, with the upper ending in Co that, as cut, lies 0.71 Å above the next layer, of Si"], "about": "The ballistic conductance counts the channels that are open along the current, with the atoms at rest. It's the most that this perfect periodic structure could pass, with ideal contacts, and isn't a resistivity: a real line conducts far less once it's longer than a mean free path, and roughness can scatter its surface's states most.", "method": "Plane-wave PAW DFT in VASP, in r²SCAN, PBEsol and RPBE, at 450 eV, with the datasets O, Si and Co, about 13 Å of vacuum and no dipole correction. The structure is r²SCAN's, and in PBEsol and RPBE it's scaled evenly to that method's own bulk volume, without being relaxed again. The self-consistent run, which gives the work function, has a Gaussian smearing of 0.06 eV, and k-points that span 60 Å or more. In its fixed potential we took the bands and their slopes at 68 k-points in r²SCAN. Our own script then continued each level linearly across its cell of that mesh, found the chemical potential at 300 K, and averaged the number of open channels over the electrons' energies. The bulk's values are calculated likewise, along the same direction. The nominal thickness is that of a layer that holds the conductor's atoms at the bulk's mean volume for an atom. The adsorption energy is over the bare film and half of a molecule of O2, at 0 K and with no zero-point energy, so a negative one binds. 1 fΩ m² is 10⁻¹⁵ Ω m², and one quantum is 77.5 µS.", "structure_found_by": "It's a flat cut through the crystal. It keeps r²SCAN's bulk lattice along its plane, in the shortest repeat. PBEsol relaxed all its atoms, both as cut and from a shaken start with no symmetry. The shaken one ended no lower, to within 8 meV, so r²SCAN then relaxed the other. Longer repeats and other packings weren't searched, so it needn't be the lowest form, and a real film might reconstruct or break up. One O atom in each repeat was then set on the upper face at 6 places in turn, and the whole film was shaken and relaxed in PBEsol. Those ended up to 2.33 eV apart, and r²SCAN relaxed the lowest, in any symmetry that it nearly had and that cost it no energy. Other coverages, other orders and starts beneath the face weren't tried. The cover has one atom in each repeat of the bare film, or 3.0 per nm². It's perfectly ordered, so it changes the bands but scatters nothing. Its atoms lie 6.2 Å apart, in rows that are 5.4 Å apart and run at 60° to [10-1] and 30° to [1-21]. r²SCAN's relaxation has 0.1 eV of smearing, and k-points that span 40 Å or more. With those it also tried a start with parallel moments and one with mixed signs. The cell is 0.900 eV lower with moments, so it was relaxed again with them, and the other methods start from those. Each method's final run also started from larger moments, whose state is taken, with no further relaxation, if it's over 3 meV lower. Another magnetic order may be lower still. The bare film, with which it's compared, is magnetic.", "tests": "Our sums gave free electrons' exact conductance within 1% in one, two and three dimensions, but they can miscount at a node or a small gap, usually upwards, unless the mesh there is very fine. Several metals' bulk conductances are within about 1% of those that a second code, our DFT code, gave by another method, and CoSi's and CuAl2's within 3%. A finer mesh moved most tested bulks' by at most about 1%. In seven films, of Cu, Ru, Mo, NiAl, MoP, CoSi and NbAs, a cutoff of 600 eV, 5 Å more vacuum, denser k-points or a finer mesh for the bands moved r²SCAN's conductance by at most 1.1%, its excess energy by 0.4% and its work function by 0.03 eV (0.7%). ", "lab_check": "The conductance hasn't been checked against measurements. The work functions missed our check, on 24 clean faces of ten elements, in films of 1.5 nm or more, against Derry, Kern and Worth's recommended values (as arXiv:1902.07811 quotes them). On average r²SCAN's were 0.28 eV (5.9%) off, PBEsol's 0.20 eV (4.2%) and RPBE's 0.41 eV (8.7%), mostly too low, where our mark was 5%. Their changes between faces were 38 to 43% off, against a mark of 35%, though about 89% had the right sign.", "doubts": ["Some of these results are doubtful; see the notes after them."], "results": {"r²SCAN": {"ballistic_conductance_along": {"[10-1]": {"in_quanta_of_2e2_over_h_per_nm_of_width": 0.944, "per_area_of_the_cross_section_per_fOhm_m2": 0.0963, "the_bulk's_per_fOhm_m2": 0.0659, "over_the_bulk's": 1.46, "over_the_bare_film's": 0.526, "quanta_with_the_chemical_potential_shifted_by_eV": {"-0.2": 1.56, "-0.1": 1.81, "+0.1": 1.09, "+0.2": 1.62}, "percent_in_the_up_spin": 98, "conductivity_over_the_bulk's_if_all_states_had_one_lifetime": 1.69}, "[1-21]": {"in_quanta_of_2e2_over_h_per_nm_of_width": 0.936, "per_area_of_the_cross_section_per_fOhm_m2": 0.0956, "the_bulk's_per_fOhm_m2": 0.0665, "over_the_bulk's": 1.44, "over_the_bare_film's": 0.528, "quanta_with_the_chemical_potential_shifted_by_eV": {"-0.2": 1.57, "-0.1": 1.8, "+0.1": 1.09, "+0.2": 1.65}, "percent_in_the_up_spin": 98, "conductivity_over_the_bulk's_if_all_states_had_one_lifetime": 1.69}}, "density_of_states_at_the_chemical_potential_per_eV_and_atom_of_the_conductor": 0.139, "the_bulk's_density_of_states": 0.141, "mean_of_the_two_faces'_work_functions_eV": 4.95, "adsorption_energy_eV_per_atom": -3.51, "moments_in_the_atoms'_spheres_muB": {"least": -0.39, "most": 1.04, "sum": 8.57}}, "PBEsol": {"lengths_scaled_by": 1.0007, "ballistic_conductance_along": {"[10-1]": {"in_quanta_of_2e2_over_h_per_nm_of_width": 2.58, "per_area_of_the_cross_section_per_fOhm_m2": 0.263, "the_bulk's_per_fOhm_m2": 0.0761, "over_the_bulk's": 3.46, "over_the_bare_film's": 0.936, "quanta_with_the_chemical_potential_shifted_by_eV": {"-0.2": 2.7, "-0.1": 3.13, "+0.1": 2.34, "+0.2": 2.42}, "percent_in_the_up_spin": 45}, "[1-21]": {"in_quanta_of_2e2_over_h_per_nm_of_width": 2.6, "per_area_of_the_cross_section_per_fOhm_m2": 0.265, "the_bulk's_per_fOhm_m2": 0.0768, "over_the_bulk's": 3.45, "over_the_bare_film's": 0.931, "quanta_with_the_chemical_potential_shifted_by_eV": {"-0.2": 2.71, "-0.1": 3.14, "+0.1": 2.4, "+0.2": 2.41}, "percent_in_the_up_spin": 45}}, "density_of_states_at_the_chemical_potential_per_eV_and_atom_of_the_conductor": 0.801, "the_bulk's_density_of_states": 0.159, "mean_of_the_two_faces'_work_functions_eV": 5.04, "adsorption_energy_eV_per_atom": -3.25, "moments_in_the_atoms'_spheres_muB": {"least": -0.12, "most": 0.29, "sum": 1.53}, "another_state_of_the_spins": {"from": "larger starting moments", "moments_muB": {"least": -0.11, "most": 0.3, "sum": 1.05}}}, "RPBE": {"lengths_scaled_by": 1.0161, "ballistic_conductance_along": {"[10-1]": {"in_quanta_of_2e2_over_h_per_nm_of_width": 1.8, "per_area_of_the_cross_section_per_fOhm_m2": 0.181, "the_bulk's_per_fOhm_m2": 0.0755, "over_the_bulk's": 2.39, "over_the_bare_film's": 0.674, "quanta_with_the_chemical_potential_shifted_by_eV": {"-0.2": 1.67, "-0.1": 2.1, "+0.1": 2.61, "+0.2": 2.58}, "percent_in_the_up_spin": 49}, "[1-21]": {"in_quanta_of_2e2_over_h_per_nm_of_width": 1.8, "per_area_of_the_cross_section_per_fOhm_m2": 0.181, "the_bulk's_per_fOhm_m2": 0.0762, "over_the_bulk's": 2.38, "over_the_bare_film's": 0.68, "quanta_with_the_chemical_potential_shifted_by_eV": {"-0.2": 1.68, "-0.1": 2.14, "+0.1": 2.65, "+0.2": 2.6}, "percent_in_the_up_spin": 49}}, "density_of_states_at_the_chemical_potential_per_eV_and_atom_of_the_conductor": 0.554, "the_bulk's_density_of_states": 0.172, "mean_of_the_two_faces'_work_functions_eV": 4.83, "adsorption_energy_eV_per_atom": -2.83, "moments_in_the_atoms'_spheres_muB": {"least": -0.4, "most": 0.62, "sum": 4.21}}, "PBEsol+SOC": {"no_result": "It's magnetic in PBEsol, and we added spin–orbit coupling only where there are no moments."}}, "agreement_on_the_conductance_per_area": {"[10-1]": {"range_across_methods_as_percent_of_their_mean": 93, "it_is": "above the bulk's in every method"}, "[1-21]": {"range_across_methods_as_percent_of_their_mean": 94, "it_is": "above the bulk's in every method"}}, "inside_the_film": {"about": "In r²SCAN. The shares of the conductance along [10-1] weigh each state by its projections on the atoms' spheres, which favour d orbitals.", "layers": 12, "spacings_of_the_top_layers_in_the_bulk_and_here_A": [[0.71, 0.307], [0.764, 0.903], [0.819, 0.897]], "the_cover": {"atoms_per_nm2": 3.0, "height_over_the_conductor's_highest_atom_A": 0.74, "bonds_within_1.25_times_its_shortest_A": {"Si": [1.86, 1.86, 1.86]}, "percent_of_the_conductance": 1.1}, "percent_of_the_conductance_by_layer_from_the_top": [["Co", 9.2], ["Si3", 2.2], ["Co3", 15.2], ["Si", 0.9], ["Co", 5.3], ["Si3", 2.4], ["Co3", 21.6], ["Si", 1.1], ["Co", 5.7], ["Si3", 3.9], ["Co3", 28.2], ["Si", 3.2]]}, "structure_in_r²SCAN": {"repeat_A": [[6.1989, 0.0, 0.0], [3.0995, 5.3684, 0.0]], "currents'_directions": {"[10-1]": [1.0, 0.0, 0.0], "[1-21]": [0.0, -1.0, 0.0]}, "atoms_A": [["Si", 6.164, 3.64, 7.52], ["Co", 2.45, 0.457, 8.431], ["Co", 4.579, 2.014, 8.431], ["Co", 2.166, 3.08, 8.431], ["Si", 6.707, 1.512, 8.877], ["Si", 7.736, 5.174, 8.877], ["Si", 4.05, 4.234, 8.877], ["Co", 6.164, 3.64, 9.869], ["Si", 3.065, 1.851, 10.086], ["Co", 2.39, 4.052, 10.863], ["Co", 1.496, 0.165, 10.863], ["Co", 5.309, 1.335, 10.863], ["Si", 6.741, 5.102, 11.639], ["Si", 4.61, 3.409, 11.639], ["Si", 7.142, 2.41, 11.639], ["Co", 3.065, 1.851, 12.357], ["Si", -0.035, 0.061, 12.543], ["Co", 5.502, 2.331, 13.44], ["Co", 7.629, 3.721, 13.44], ["Co", 5.361, 4.868, 13.44], ["Si", 3.589, 3.291, 14.343], ["Si", 1.555, 1.585, 14.343], ["Si", 4.05, 0.676, 14.343], ["Co", -0.035, 0.061, 14.65], ["O", 3.065, 1.851, 15.389]], "their_moments_muB": [0.01, 0.83, 0.83, 0.83, -0.04, -0.04, -0.04, 0.82, -0.02, 0.64, 0.64, 0.64, -0.01, -0.01, -0.01, 0.85, -0.02, 1.05, 1.05, 1.05, -0.02, -0.02, -0.02, -0.38, -0.01]}, "notes_on_the_results": {"doubts": ["It has moments in r²SCAN, unlike the bulk in these runs. r²SCAN tends to overestimate a metal's moments, so they may be too large or spurious.", "The methods differ by over half on the largest moment, which is part of their spread.", "In r²SCAN the conductance changes by over half within 0.1 eV of the chemical potential, so a small error in the levels would move it much.", "In PBEsol two starts ended in different states of the spins. "]}, "run_times": ["r²SCAN relaxation of a bulk crystal, in VASP, 2 runs (8 atoms): 38 to 70 s each on 16 vCPUs (AMD EPYC).", "r²SCAN bands of a bulk crystal, in VASP (8 atoms): 986 s on 32 vCPUs (Intel Xeon).", "PBEsol relaxation of a bulk crystal, in VASP, 2 runs (8 atoms): 15 to 37 s each on 16 vCPUs (AMD EPYC).", "PBEsol bands of a bulk crystal, in VASP (8 atoms): 560 s on 32 vCPUs (AMD EPYC).", "RPBE relaxation of a bulk crystal, in VASP, 2 runs (8 atoms): 25 to 71 s each on 16 vCPUs (AMD EPYC).", "RPBE bands of a bulk crystal, in VASP (8 atoms): 476 s on 32 vCPUs (Intel Xeon).", "PBEsol bands with spin–orbit coupling of a bulk crystal, in VASP (8 atoms): 2,521 s on 32 vCPUs (AMD EPYC).", "PBEsol relaxation of a film, in VASP, 9 runs (24 to 25 atoms): 128 to 3,702 s each on 32 vCPUs (AMD EPYC, Intel Xeon).", "r²SCAN relaxation of a film, in VASP, 4 runs (24 to 25 atoms): 705 to 1,413 s each on 32 vCPUs (AMD EPYC, Intel Xeon).", "r²SCAN single point of a film, in VASP, 7 runs (24 to 25 atoms): 660 to 3,453 s each on 32 vCPUs (AMD EPYC, Intel Xeon).", "r²SCAN relaxation of a film, in VASP, which ended unfinished, 2 runs (24 to 25 atoms): 2,460 to 3,147 s each on 32 vCPUs (Intel Xeon).", "r²SCAN bands of a film, in VASP, 2 runs (24 to 25 atoms): 4,336 to 6,866 s each on 32 vCPUs (AMD EPYC).", "r²SCAN single point of a bulk crystal, in VASP (8 atoms): 308 s on 16 vCPUs (AMD EPYC).", "PBEsol bands of a film, in VASP, 2 runs (24 to 25 atoms): 1,896 to 3,859 s each on 32 vCPUs (Intel Xeon).", "PBEsol single point of a film, in VASP, 3 runs (24 to 25 atoms): 480 to 996 s each on 32 vCPUs (Intel Xeon).", "PBEsol single point of a bulk crystal, in VASP (8 atoms): 90 s on 16 vCPUs (Intel Xeon).", "RPBE bands of a film, in VASP, 2 runs (24 to 25 atoms): 1,721 to 2,863 s each on 32 vCPUs (Intel Xeon).", "RPBE single point of a film, in VASP, 3 runs (24 to 25 atoms): 449 to 861 s each on 32 vCPUs (AMD EPYC, Intel Xeon).", "RPBE single point of a bulk crystal, in VASP (8 atoms): 104 s on 16 vCPUs (Intel Xeon).", "PBEsol relaxation of a film, in VASP, which ended unfinished, 2 runs (25 atoms): 3,922 to 4,839 s each on 32 vCPUs (AMD EPYC, Intel Xeon).", "r²SCAN relaxation of a molecule, in VASP, 2 runs (2 atoms): 24 to 63 s each on 16 vCPUs (AMD EPYC).", "r²SCAN single point of a molecule, in VASP (2 atoms): 34 s on 16 vCPUs (AMD EPYC).", "PBEsol relaxation of a molecule, in VASP, 2 runs (2 atoms): 14 to 30 s each on 16 vCPUs (AMD EPYC).", "PBEsol single point of a molecule, in VASP (2 atoms): 14 s on 16 vCPUs (AMD EPYC).", "RPBE relaxation of a molecule, in VASP, 2 runs (2 atoms): 17 to 28 s each on 16 vCPUs (AMD EPYC).", "RPBE single point of a molecule, in VASP (2 atoms): 13 s on 16 vCPUs (AMD EPYC)."]}